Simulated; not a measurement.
{"formula": "Rh2PdSn4", "space_group": "C2/m", "property": "plasma frequency and Fermi velocity", "method": {"name": "r²SCAN", "program": "The DFT code and BoltzTraP2 26.3.1", "known_error": "In our tests on 28 metals, its plasma frequencies missed the measured ones by 13% in the median and were mostly too high, most of all in the magnets Fe and FeSn, at 1.7 and 2.6 times the measured."}, "notes": ["BoltzTraP2 interpolated the bands from 414 irreducible k-points. The sums over the Fermi surface are at 300 K, without spin–orbit coupling. The plasma frequency is Drude's, unscreened. All electrons are taken to have one mean free path λ, which isn't calculated. Correlations that make electrons heavier are left out."], "values": {"plasma_frequency_eV": 4.18, "rms_fermi_velocity_1e5_m_per_s": 6.54, "resistivity_times_mean_free_path_1e-16_ohm_m2": 19.2, "lowest_plasma_frequency_eV": 3.25, "highest_plasma_frequency_eV": 4.64, "resistivity_times_mean_free_path_along_best_axis_1e-16_ohm_m2": 15.7, "resistivity_times_mean_free_path_along_worst_axis_1e-16_ohm_m2": 31.3}, "structure": {"cell": {"a": 13.41, "b": 3.622, "c": 6.559, "beta": 116.52}, "sites": [["Rh", "4i", 0.2482, 0, 0.2995], ["Pd", "2a", 0, 0, 0], ["Sn", "4i", 0.1013, 0, 0.4692], ["Sn", "4i", 0.354, 0, 0.0313]], "relaxed_in": "r²SCAN", "starting_structure": "a calculated one from the Alexandria database"}, "ground_state": {"method": "r²SCAN", "program": "dft", "energy_above_hull_meV_per_atom": 59, "magnetic_order": "none"}, "notes_on_the_results": {"notes": ["The plasma frequency is 4.64 eV along b, 4.50 at 11° from c and 3.25 at 11° from the normal to the bc plane, with a root mean square of 4.18. On their own k-mesh, these sums have 0.32 states per eV and atom at the Fermi level.", "The resistivity times λ is 15.7 × 10⁻¹⁶ Ω m² along b, 16.5 at 9° from c and 31.3 at 9° from the normal to the bc plane, with a harmonic mean of 19.2."]}, "run_times": {"this_property": ["r²SCAN single point with band energies, 3 runs (7 atoms, 324 k-points): from 6 s (bands at 146 k-points) to 13 s (bands at 320 k-points) on 16 vCPUs, summing to 31 s.", "BoltzTraP2, band interpolation and Boltzmann transport, 2 runs (7 atoms, 4 bands): 5 s (414 irreducible k-points) and 7 s (146 irreducible k-points) on 4 vCPUs (Intel Xeon).", "Together these used 9.1 vCPU-minutes."]}}